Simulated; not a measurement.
{"formula": "Y2CoRuZn", "space_group": "Imm2", "property": "magnetocrystalline anisotropy and orbital moments", "method": {"name": "r²SCAN with spin–orbit coupling, in the projected form, by second variation, summed by tetrahedra", "program": "dft", "known_error": "On 20 ferromagnetic metals in our tests, given their measured structures and orders, it had the measured easy direction for 16 and the anisotropy constant within a factor of two for 10, but another order can reverse its sign. r²SCAN has no unique form for spins that can tilt. On 60 random magnets with small cells, in the DFT code but with smearing, older PAW data and coarser k-meshes, the spin–orbit part in its multicollinear form, which we trust less, differed from the projected form's by a median of 21%, and had the other sign for 6. In the projected form, second variation came within 10% of self-consistent runs for 56 of the 58 of those that had both."}, "notes": ["The anisotropy is for 0 K, and includes the dipolar energy. We haven't tested the orbital moments against measurements.", "The remaining notes are on the crystal's structure and ground state.", "r²SCAN puts the magnetic metals Cr, Fe and Co too low in energy beside many of their compounds, so one that has been made can seem unstable, most of all where that element is among its competing phases.", "r²SCAN can give a metal moments that are too large, or that the real one lacks, and can choose the wrong order."], "caution": "Some of these results are doubtful; see the notes after them.", "structure": {"cell": {"a": 4.326, "b": 8.532, "c": 5.238}, "sites": [["Y", "4d", 0, 0.3033, 0], ["Co", "2a", 0, 0, 0.2501], ["Ru", "2a", 0, 0, 0.7217], ["Zn", "2b", 0, 0.5, 0.4997]], "relaxed_in": "r²SCAN", "starting_structure": "a calculated one from the Open Quantum Materials Database"}, "values": {"anisotropy_constant_MJ_per_m3": 0.029, "anisotropy_energy_meV_per_magnetic_atom": 0.018, "hard_axis": "c", "direction_is_clear_of_the_k_point_error": false, "orbital_moments_μB": {"spins along a": {"Y": 0.002, "Co": 0.087, "Ru": 0.027}, "spins along b": {"Y": -0.003, "Co": 0.086, "Ru": 0.027}}}, "ground_state": {"method": "r²SCAN", "program": "dft", "energy_above_hull_meV_per_atom": 42, "magnetic_order": "antiferromagnetic", "kind_of_order_is_decided_in_this_method": false}, "notes_on_the_results": {"notes": ["In the calculated order, spins are parallel out to 5.24 Å, and opposed in all of the Co–Co pairs at 5.45 Å and in none at 6.79 Å. The real crystal's pattern can be another.", "Spin–orbit coupling is added to the collinear state by second variation. In r²SCAN the spin moments within atomic spheres are Co ±1.53, Ru ±0.44, Zn ±0.03 μB. The magnetic atoms are taken to be those of Co.", "The easiest direction comes out as a. Spins along b cost 0.018 meV per magnetic atom more, and along c, the hardest, 0.806. The barrier between the first two is K = 0.029 MJ/m³, to within about 0.018 from the k-points and how they are summed. K is too near its error, so which direction is easier isn't settled.", "In meV per magnetic atom, the energy along b less that along a is made of −0.0033 from spin–orbit coupling in second variation with smearing, +0.0139 from removing the smearing and +0.0069 from the dipolar fields between the atoms (without a sample's shape). Half the change in each element's spin–orbit energy is Y +0.0051, Co −0.0308, Ru +0.0271, Zn −0.0027. That splits what two elements cause together equally between them, and would add up to the first part if second order were exact. The shares leave out what removing the smearing adds, so they are at best a rough guide to which element causes the anisotropy.", "Orbital moments are means over a site's atoms, projected on orthogonalised (Löwdin) atomic orbitals, in second variation, and positive where parallel to the atom's spin.", "The elements' parts nearly cancel, so second variation may be far off a self-consistent result.", "The dipolar part is summed over the spin density of the run without spin–orbit coupling. It leaves out each atom's field on itself, taking an atom to be all the points that lie nearest to it. With touching spheres as the atoms, it would be +0.0078 meV per magnetic atom, in place of +0.0069.", "In its projected form, r²SCAN sees the spin density only along the direction that is being tested, so a tilt of the spins away from that direction has no exchange field.", "The finest k-mesh has 1,728 points. The directions' energies are summed on it by tetrahedra, which have no smearing but converge more slowly with the k-mesh. The density, the spin and orbital moments and the elements' shares have a Gaussian smearing of 0.1 eV. The PAW data and the cutoff, of 561 eV, are the defaults of the DFT code.", "The remaining notes are on the crystal's structure and ground state.", "The magnetic order is undecided, since the lowest states are too close to rank with confidence.", "A non-collinear magnetic order, of which none was calculated, is likely to be lower."]}, "run_times": {"this_property": ["r²SCAN single point (10 atoms, 216 k-points, spin-polarised): 23 s on 4 vCPUs (Intel Xeon).", "NumPy and SciPy, dipolar sum over the spin density: 3 s on 4 vCPUs (Intel Xeon).", "r²SCAN single point with force-theorem magnetic anisotropy, continued from the converged state (10 atoms, 216 k-points, 1,728-point k-mesh for the non-self-consistent bands, spin-polarised): 6.5 min on 4 vCPUs (Intel Xeon).", "Together these used 28 vCPU-minutes."]}}